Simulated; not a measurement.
{"what": "The least recoil energy that knocks Al off a surface, as in sputtering and in the ion step of plasma atomic layer etching", "surface": "AlN(10-10), with one F on each top Al and one H on each top N", "kick": "It's given to the Al atom, along the outward normal.", "series": "Other records change the material, its ending, the modifier, its coverage, the kicked atoms or the angle.", "method": "Born–Oppenheimer molecular dynamics in plane-wave PAW DFT, with r²SCAN in VASP, a cutoff of 400 eV and no dipole correction. It has Γ alone, Gaussian smearing of 0.08 eV, whose free energy it follows, and the PAW files Al, F, H and N.", "search": "The kicked atoms are given one common velocity, and the rest start still, at 0 K. Velocity Verlet moves them on VASP's forces, with no thermostat and a time step that keeps each move under about 0.1 Å. As bonds stretch, the electrons are solved again from spin-polarised starts, and a lower state is taken. A trial near the threshold then goes back to about where that state became the lower. The energy that it still gains is added to the outward motion of the kicked atoms and their ligands. A trial ends once the leading atom has turned back, or has come clear, with whatever it carries, by 2.5 Å more than the covalent radii's sum and at least 4 Å, or by 0.8 Å less once it's over the whole slab and pulled by under 0.2 eV/Å. One that does neither in 1.6 ps or 700 steps, or that nears the slab's next image, counts as not leaving. One that is clear counts as leaving if it has energy to spare. That is its kinetic energy along the normal, less the binding that remains and the numerical drift of the total energy, of which a hot molecule, or one with atoms that weren't kicked, is charged only its rise's share. The binding comes from the slab and the fragment calculated apart, each neutral and as it stands. Kicks are tried until one that takes it off and one that doesn't lie within 6%. That assumes that a stronger kick never does less, which can fail where the atom runs into others or can take them with it. Where that seemed likely, a weaker kick was tried too.", "limits": "This is one site and one direction, and counts only the first flight. What leaves is taken to be neutral, and the electrons stay in their lowest state that was found. Their total spin is free to change, which a real flight may be too quick for, and would then cost more. There are no vibrations, which would spread the threshold, and no spin–orbit coupling, which would lower it for a heavy open-shell atom. It isn't the ion energy at which sputtering begins, since an ion passes on only part of its energy, and that has to be turned outwards.", "check_against_measurements": "Three thresholds in r²SCAN were checked against electron-beam damage. A threshold's largest part is the energy to free an atom, which was checked by 24 elements' cohesive energies, without zero-point or spin–orbit terms. In r²SCAN those are a mean of 0.36 eV (6%) off, and the differences between elements 0.51 eV (25%), of which 94% have the right sign. The three thresholds meet the marks that were set beforehand, and those differences miss theirs, of 20%. Neither check has a surface of this sort, so it's unchecked.", "slab": "Al₄₈F₁₂H₁₂N₄₈, over 93 Å². The slab was cut from the bulk crystal, with 4 bilayers and the same ending on its back. That and the lowest 2 bilayers are held. The best arrangements from annealing with the learned potential PET-MAD-S were at most 0.01 eV lower in DFT. Its lattice is r²SCAN+rVV10's, from our DFT code. Its free atoms were relaxed in r²SCAN in VASP, to a largest force of 0.04 eV/Å.", "threshold_in_r²SCAN": {"eV": 22.8, "between_eV": [22.38, 23.61], "found": "where the spare energy vanishes, by interpolation", "the_Al_leaves_just_above_it_as": "Al", "ratio_to_the_frozen_removal_energy": 1.63, "note": "After a kick of 22.38 eV, Al comes clear, but too slowly along the normal to get away. It then still has 1.4 eV of sideways motion, and wasn't followed further, so it might bounce off, and a kick under this threshold remove it in the end."}, "doubts": ["Some of these results are doubtful; see the notes after them."], "the_kicked_atoms": {"about": "In r²SCAN, before the kick. Bonds are judged by distance, up to 1.25 times the covalent radii's sum, but none is counted between a compound's cations, and only one for an H on a non-metal. Bader's charges scatter by about 0.1 e between like atoms.", "kicked_mass_Da": 27.0, "depth_of_the_Al_under_the_highest_atom_Å": 2.45, "bonds_to_the_rest_Å": {"Al–N": [1.88, 1.88, 1.88, 1.89]}, "in_the_way": "Going straight, a kicked Al would pass 1.68 Å from N 94. They're 1.88 Å apart at rest, and their covalent radii sum to 1.92. So it probably has to squeeze past, and the threshold may not be a measure of its bonds alone.", "Bader_charges_e": {"the_kicked_Al": 2.4, "mean_of_the_atoms_that_hold_it": {"N": -2.23}}, "the_slab's_gap_on_these_k_points_eV": 5.3}, "frozen_removal_energy": {"about": "The energy to take the kicked atoms far away with every atom frozen, theirs and the slab's, as single points on the r²SCAN structure. The slab and the free atoms are each neutral, and each the lowest that a few starting spins led to. The other methods start from r²SCAN's electronic states, and only rVV10 has long-range dispersion. Nothing relaxes, so it's more than a desorption energy.", "eV": {"r²SCAN": 13.99, "r²SCAN+rVV10": 14.18, "PBEsol": 14.18, "RPBE": 12.68, "HSE06": 14.09}, "the_methods": "agree that it costs energy", "spread_eV": 1.5, "spread_%_of_r²SCAN's": 10.7, "moments_in_r²SCAN_μB": {"free Al": 1, "the slab that is left": 3.0}}, "trials_in_r²SCAN": [{"kick_eV": 19.89, "outcome": "the Al turned back", "after_fs": 161, "steps_calculated": 125, "highest_rise_Å": 5.56, "gained_by_changes_of_spin_state_eV": 0.03, "drift_of_the_total_energy_%_of_the_kick": -0.2}, {"kick_eV": 22.38, "outcome": "Al comes clear, but would fall back", "after_fs": 112, "steps_calculated": 100, "highest_rise_Å": 6.72, "kinetic_energy_along_the_normal_eV": 1.33, "binding_that_remains_eV": 2.12, "spare_eV": -0.56, "gained_by_changes_of_spin_state_eV": 0.02, "drift_of_the_total_energy_%_of_the_kick": -1.0}, {"kick_eV": 23.61, "outcome": "Al leaves", "after_fs": 99, "steps_calculated": 87, "highest_rise_Å": 6.89, "kinetic_energy_along_the_normal_eV": 2.65, "binding_that_remains_eV": 1.35, "spare_eV": 1.26, "gained_by_changes_of_spin_state_eV": 0.03, "drift_of_the_total_energy_%_of_the_kick": 0.2}, {"kick_eV": 24.86, "outcome": "Al leaves", "after_fs": 88, "steps_calculated": 85, "highest_rise_Å": 6.87, "kinetic_energy_along_the_normal_eV": 3.99, "binding_that_remains_eV": 1.19, "spare_eV": 2.79, "drift_of_the_total_energy_%_of_the_kick": 0.0}], "the_slowest_flight_that_left": {"about": "In r²SCAN, after the kick of 23.61 eV. The rise, the kinetic energy and the pull are along the normal, for the centre of mass of the kicked atoms with any ligands that hung on them, less any that have broken away. Their moment is that within the PAW spheres, which hold only part of it.", "columns": ["fs", "rise_Å", "kinetic_energy_eV", "the_cell's_potential_energy_eV", "pull_back_eV_per_Å", "moment_μB"], "rows": [[4.21, 0.54, 21.5, 2.04, 6.11, 0.0], [8.71, 1.07, 18.45, 4.15, 4.85, 0.0], [12.7, 1.52, 16.41, 4.79, 4.62, 0.0], [17.81, 2.05, 13.72, 6.56, 5.45, 0.0], [23.41, 2.57, 10.98, 9.51, 4.73, 0.12], [28.55, 3.01, 9.0, 11.28, 4.49, 0.2], [35.61, 3.54, 7.01, 12.33, 2.69, 0.11], [43.07, 4.05, 6.0, 13.45, 1.76, 0.0], [50.5, 4.51, 5.16, 13.87, 1.82, 0.0], [59.88, 5.05, 4.17, 14.7, 1.76, 0.0], [68.67, 5.51, 3.47, 14.84, 1.25, 0.0], [79.17, 6.02, 3.01, 15.09, 0.58, 0.04], [91.17, 6.56, 2.77, 16.38, 0.36, 0.07]], "hardest_pull_eV_per_Å": 6.17, "at_a_rise_of_Å": 0.63, "as_Al_comes_clear": {"angle_from_the_normal_deg": 36, "kinetic_energy_of_its_sideways_motion_eV": 1.42, "kinetic_energy_of_the_slab_eV": 2.97, "largest_move_of_an_atom_of_the_slab_Å": 0.61}}, "least_energy_of_a_particle_that_could_give_the_kick": {"about": "By the kinematics of one elastic head-on collision, from the r²SCAN threshold. They hold only for one direct hit from behind the atom, as by an electron that has crossed a thin foil, and aren't thresholds for a plasma's ions.", "an_ion_eV": {"He": 50.6, "Ne": 23.2, "Ar": 23.6, "Kr": 30.9, "Xe": 40.2}, "an_electron_keV": 229.0}, "tests_of_the_method": {"The frozen removal energy in r²SCAN on a shifted 2×2 mesh": {"eV": 14.02, "difference_eV": 0.03, "difference_%": 0.2}}, "structure": {"about": "In Å, with atoms counted from 0.", "cell": [[10.556, 0.0, 0.0], [-4.685, 8.773, 0.0], [0.0, 0.0, 26.1]], "symbols": ["Al", "Al", "Al", "Al", "Al", "Al", "N", "N", "N", "N", "N", "N", "Al", "Al", "Al", "Al", "Al", "Al", "N", "N", "N", "N", "N", "N", "Al", "Al", "Al", "Al", "Al", "Al", "N", "N", "N", "N", "N", "N", "Al", "Al", "Al", "Al", "Al", "Al", "N", "N", "N", "N", "N", "N", "Al", "Al", "Al", "Al", "Al", "Al", "N", "N", "N", "N", "N", "N", "Al", "Al", "Al", "Al", "Al", "Al", "N", "N", "N", "N", "N", "N", "Al", "Al", "Al", "Al", "Al", "Al", "N", "N", "N", "N", "N", "N", "Al", "Al", "Al", "Al", "Al", "Al", "N", "N", "N", "N", "N", "N", "F", "F", "F", "F", "F", "F", "H", "H", "H", "H", "H", "H", "F", "F", "F", "F", "F", "F", "H", "H", "H", "H", "H", "H"], "positions": [[4.118, 2.172, 3.552], [1.775, 6.559, 3.552], [6.856, 3.635, 3.552], [4.513, 8.021, 3.552], [-0.962, 5.097, 3.552], [1.38, 0.71, 3.552], [3.226, 3.841, 3.597], [0.884, 8.228, 3.597], [5.964, 5.304, 3.597], [8.307, 0.917, 3.597], [-1.854, 6.766, 3.597], [0.489, 2.379, 3.597], [4.294, 5.137, 4.45], [6.636, 0.751, 4.45], [-3.524, 6.599, 4.45], [-1.182, 2.213, 4.45], [-0.787, 8.061, 4.45], [1.556, 3.675, 4.45], [3.41, 6.792, 4.467], [5.753, 2.406, 4.467], [-4.408, 8.254, 4.467], [-2.066, 3.868, 4.467], [3.015, 0.944, 4.467], [0.672, 5.33, 4.467], [5.476, 2.924, 6.25], [3.133, 7.311, 6.25], [-2.342, 4.386, 6.25], [0.0, 0.0, 6.25], [0.395, 5.848, 6.25], [2.738, 1.462, 6.25], [4.581, 4.6, 6.236], [6.924, 0.213, 6.236], [-3.237, 6.062, 6.236], [-0.894, 1.675, 6.236], [-0.5, 7.524, 6.236], [1.843, 3.137, 6.236], [5.673, 5.849, 7.14], [8.015, 1.463, 7.14], [-2.146, 7.312, 7.14], [0.197, 2.925, 7.14], [5.278, 0.001, 7.14], [2.935, 4.387, 7.14], [4.778, 7.524, 7.15], [7.121, 3.137, 7.151], [1.646, 0.213, 7.15], [-0.697, 4.6, 7.15], [4.383, 1.675, 7.15], [2.041, 6.062, 7.15], [6.844, 3.656, 8.94], [4.501, 8.042, 8.94], [-0.974, 5.118, 8.94], [1.369, 0.732, 8.94], [1.764, 6.58, 8.94], [4.107, 2.194, 8.94], [5.95, 5.33, 8.929], [8.293, 0.944, 8.929], [-1.868, 6.792, 8.929], [0.475, 2.406, 8.929], [0.87, 8.254, 8.929], [3.213, 3.868, 8.929], [-3.514, 6.579, 9.829], [-1.171, 2.193, 9.829], [-0.776, 8.041, 9.829], [1.567, 3.655, 9.829], [6.647, 0.731, 9.829], [4.305, 5.118, 9.829], [-4.408, 8.254, 9.843], [-2.065, 3.868, 9.844], [3.015, 0.944, 9.843], [0.672, 5.33, 9.844], [5.753, 2.406, 9.843], [3.41, 6.792, 9.844], [-2.352, 4.405, 11.63], [-0.011, 0.018, 11.629], [0.386, 5.867, 11.629], [2.728, 1.481, 11.629], [3.123, 7.329, 11.63], [5.466, 2.943, 11.628], [-3.236, 6.06, 11.612], [-0.894, 1.674, 11.612], [-0.498, 7.522, 11.612], [1.844, 3.136, 11.612], [6.924, 0.212, 11.612], [4.582, 4.598, 11.612], [-2.134, 7.29, 12.523], [0.209, 2.903, 12.524], [0.604, 8.753, 12.524], [2.947, 4.366, 12.525], [8.027, 1.442, 12.524], [5.684, 5.828, 12.524], [1.661, 0.184, 12.479], [-0.681, 4.571, 12.481], [4.399, 1.647, 12.48], [2.056, 6.033, 12.482], [7.136, 3.109, 12.481], [4.794, 7.495, 12.481], [-1.851, 6.76, 14.078], [0.493, 2.373, 14.078], [0.886, 8.224, 14.079], [3.23, 3.835, 14.079], [8.311, 0.912, 14.079], [5.967, 5.299, 14.079], [1.489, 0.505, 13.443], [-0.85, 4.892, 13.445], [4.229, 1.97, 13.443], [1.884, 6.354, 13.445], [6.963, 3.43, 13.444], [4.622, 7.816, 13.444], [4.399, 1.645, 2.0], [2.057, 6.031, 2.0], [7.137, 3.107, 2.0], [4.794, 7.494, 2.0], [-0.681, 4.57, 2.0], [1.662, 0.183, 2.0], [3.056, 4.161, 2.636], [0.713, 8.548, 2.637], [5.794, 5.623, 2.637], [8.136, 1.237, 2.637], [-2.025, 7.085, 2.637], [0.318, 2.699, 2.636]], "held_atoms": [0, 1, 2, 3, 4, 5, 6, 7, 8, 9, 10, 11, 12, 13, 14, 15, 16, 17, 18, 19, 20, 21, 22, 23, 24, 25, 26, 27, 28, 29, 30, 31, 32, 33, 34, 35, 36, 37, 38, 39, 40, 41, 42, 43, 44, 45, 46, 47, 108, 109, 110, 111, 112, 113, 114, 115, 116, 117, 118, 119], "kicked_atoms": [72], "direction_of_the_kick": [0, 0, 1], "moves_of_over_0.2_Å_by_the_end_of_the_trial_at_23.61_eV": {"Al 61": [0.02, -0.04, 0.22], "Al 62": [-0.01, -0.05, 0.2], "Al 65": [0.04, -0.02, 0.2], "N 67": [0.1, -0.19, -0.38], "Al 72": [-1.15, 2.16, 6.89], "Al 75": [-0.12, -0.17, 0.02], "Al 76": [0.21, 0.01, 0.02], "N 79": [0.07, -0.13, 0.18], "Al 84": [0.09, -0.1, 0.2], "Al 85": [0.1, -0.15, 0.3], "Al 88": [0.07, -0.16, 0.3], "Al 89": [0.03, -0.13, 0.2], "N 91": [0.07, -0.06, 0.28], "N 94": [0.01, -0.09, 0.28], "F 96": [-0.09, -0.02, 0.43], "F 97": [0.21, -0.56, 0.12], "F 100": [0.36, -0.48, 0.12], "F 101": [0.08, 0.06, 0.43], "H 103": [-0.08, 0.05, 0.2], "H 104": [-0.09, -0.18, 0.09], "H 105": [0.2, -0.03, 0.09], "H 106": [0.01, 0.09, 0.2]}}, "notes_on_the_results": {"doubts": ["At 23.56 eV: The electrons didn't converge after 85 fs of a trajectory.", "At 22.38 eV, Al came clear with no moment, though it has an odd number of electrons when neutral. So it's probably an ion there, and the binding that remains, 2.12 eV (9% of the kick), includes the cost of making it neutral. As an ion, it may leave after a weaker kick."]}, "run_times": ["r²SCAN relaxation in VASP (120 atoms): 447 s on 32 vCPUs (AMD EPYC).", "single point in VASP (r²SCAN), 7 runs (119 to 120 atoms): 47 to 818 s each on 32 vCPUs (AMD EPYC, Intel Xeon).", "single points of a free atom or molecule in VASP, in several spin states (r²SCAN) (1 atoms): 30 s on 16 vCPUs (AMD EPYC).", "a leg of a r²SCAN trajectory in VASP, 13 runs (120 atoms): 1,505 to 5,214 s each on 32 vCPUs (AMD EPYC, Intel Xeon).", "a leg of a trajectory in VASP, with no result: 4,372 s on 32 vCPUs (AMD EPYC).", "single points in VASP (r²SCAN, r²SCAN+rVV10, PBEsol, RPBE), 2 runs (119 to 120 atoms): 142 to 183 s each on 32 vCPUs (AMD EPYC).", "single points of a free atom or molecule in VASP, in several spin states (r²SCAN, r²SCAN+rVV10, PBEsol, RPBE) (1 atoms): 40 s on 16 vCPUs (AMD EPYC).", "r²SCAN single point in VASP, with Bader's charges by critic2 (120 atoms): 188 s on 32 vCPUs (Intel Xeon).", "single points in VASP (r²SCAN, HSE06), 2 runs (119 to 120 atoms): 394 to 602 s each on 32 vCPUs (AMD EPYC).", "single points of a free atom or molecule in VASP, in several spin states (r²SCAN, HSE06) (1 atoms): 40 s on 16 vCPUs (AMD EPYC)."]}